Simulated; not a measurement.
{"formula": "Ni3O(OH)4", "space_group": "P-3m1", "property": "relaxed structure and formation energy", "method": {"name": "r²SCAN+U+rVV10 (U = 2.4 eV on Ni)", "program": "dft", "known_error": "On oxides and halides with a U in our tests, it missed measured formation enthalpies by 0.03 eV per atom and volumes by 2% on average. Its competing phases and elements may have used any of our builds. Put on one zero, their energies agreed within 0.13 meV per atom in nine of ten, but about one magnetic run in fifty ended in another state."}, "notes": ["A learned potential took the relaxation's first steps, and DFT finished it. No distortion of lower symmetry was looked for, except any that an order of spins or orbitals brings, so the crystal may be unstable against one.", "The hull is built from a list of measured and predicted phases of these elements, in the same method. Most of those were relaxed by a learned potential and then loosely by DFT, which in a few left the potential's cell as it was.", "The energies of the metals with a U, and of O₂, F₂ and Cl₂, each have a shift that is fitted to measured formation enthalpies.", "The formation energy leaves out zero-point energy, which matters with so much hydrogen.", "A label such as Ni1 counts that element's sites, in the structure's order.", "The formation energy is relative to Ni's fitted energy, O₂'s fitted energy and H₂ molecules.", "Our list of phases has no other structure of this formula, so none was compared.", "Its gap is called direct or indirect in the zone of the magnetic cell, which is twice as large as the crystal's primitive cell and folds its bands.", "In our tests on oxides of divalent Mn or Ni, the gap in r²SCAN with a U was mostly too narrow, by up to 1.8 eV.", "r²SCAN+U+rVV10 can choose the wrong magnetic order, or give one to a crystal that really has none."], "caution": "Some of these results are doubtful; see the notes after them.", "structure": {"cell": {"a": 3.071, "c": 11.572}, "sites": [["Ni", "1a", 0, 0, 0], ["Ni", "2d", "1/3", "2/3", 0.3986], ["O", "1b", 0, 0, 0.5], ["O", "2d", "1/3", "2/3", 0.0892], ["O", "2d", "1/3", "2/3", 0.6896], ["H", "2d", "1/3", "2/3", 0.1723], ["H", "2d", "1/3", "2/3", 0.7729]], "relaxed_in": "r²SCAN+U+rVV10 (U = 2.4 eV on Ni)", "before_relaxation": {"source": "a calculated one from the Open Quantum Materials Database", "space_group": "P-3m1", "cell": {"a": 3.051, "c": 11.651}, "sites": [["Ni", "1a", 0, 0, 0], ["Ni", "2d", "1/3", "2/3", 0.3989], ["O", "1b", 0, 0, 0.5], ["O", "2d", "1/3", "2/3", 0.0889], ["O", "2d", "1/3", "2/3", 0.6892], ["H", "2d", "1/3", "2/3", 0.1721], ["H", "2d", "1/3", "2/3", 0.7724]]}}, "values": {"formation_energy_eV_per_atom": -1.155, "energy_above_hull_meV_per_atom": 17, "band_gap_eV": 3.49, "gap_is_direct": true, "least_direct_gap_eV": 3.49, "density_g_per_cm3": 4.57, "volume_Å3_per_atom": 7.88, "magnetic_order": "antiferromagnetic", "kind_of_order_is_decided_in_this_method": false, "net_moment_μB_per_formula_unit": 0.0, "dimensions_of_bonding": 2, "is_polar": false, "nearest_neighbours_Å": {"O–H": 0.96, "Ni–O": 2.05}, "neighbours": {"Ni1": "6 O at 2.05 Å [NiO₆ octahedron, angles 83 to 97°]", "Ni2": "6 O (3 at 2.05 and 3 at 2.13 Å) [NiO₆ octahedron, angles 85 to 97°]", "O1": "6 Ni at 2.13 Å", "O2 and O3": "1 H at 0.96 Å and 3 Ni at 2.05 Å", "H1 and H2": "1 O at 0.96 Å, facing 3 O at 2.39 Å (O–H···O 132°)"}, "shortest_distances_of_other_pairs_Å": {"Ni–Ni": 2.94}, "lowest_mixture_of_other_formulas": [{"formula": "Ni(OH)2", "space_group": "Cm", "share_of_atoms": 0.833, "formation_energy_eV_per_atom": -1.16, "structure_is_from": "OQMD"}, {"formula": "NiO", "space_group": "Fm-3m", "share_of_atoms": 0.167, "formation_energy_eV_per_atom": -1.23, "structure_is_from": "the Materials Project"}], "energy_above_that_mixture_meV_per_atom": 17}, "notes_on_the_results": {"notes": ["Through its 6 O, Ni1 shares edges with 6 Ni. Through its 6 O, Ni2 shares edges with 9 Ni, and corners with 3 Ni (Ni–O–Ni 180°).", "The strongest bonds, judged by their lengths, form layers, and the shortest contact between those is H–H at 1.88 Å. Between atoms other than H it is O–O at 3.11 Å.", "The relaxed crystal is itself among the listed phases, one from OQMD.", "The magnetic order is undecided, since the lowest states are too close to rank with confidence.", "The gap depends on the order: in r²SCAN+U+rVV10 and on the same k-points, another state, with a net moment of 2.0 μB per formula unit, has a gap that is 0.07 eV narrower.", "Occupations of the d shells' natural orbitals, out of 1 for each spin, with U = 2.4 eV on Ni: Ni1, majority 1.00 × 5 and minority 1.00 × 3, 0.14 × 2; Ni2, majority 1.00 × 3, 0.99 × 2 and minority 1.00 × 2, 0.99, 0.15 × 2."]}, "run_times": {"relaxation_and_ground_state": ["The learned potential PET-OMat, first guess at the structure, which DFT may not use (12 atoms): 10 s on 4 vCPUs (AMD EPYC).", "r²SCAN+U+rVV10 single point (12 atoms, 144 k-points, spin-polarised): 5 s on 4 vCPUs (Intel Xeon 6975P-C).", "r²SCAN+U+rVV10 relaxation, 2 runs (12 atoms, spin-polarised): 22 s (144 k-points, 8 steps) and 50 s (576 k-points, 5 steps) on 4 vCPUs (Intel Xeon Platinum 8488C).", "r²SCAN+U+rVV10 relaxation (12 atoms, 576 k-points, spin-polarised, 2 steps): 4 s on one H100 GPU.", "r²SCAN+U+rVV10 relaxation (24 atoms, 288 k-points, spin-polarised, 6 steps): 12 s on 16 vCPUs (AMD EPYC).", "r²SCAN+U+rVV10 single point, 7 runs (light settings): from 7 s (12 atoms, 144 k-points) to 16 s (24 atoms, 64 k-points, spin-polarised) on 4 vCPUs (Intel Xeon), summing to 76 s.", "r²SCAN+U+rVV10 single point, 4 runs (24 atoms, spin-polarised, light settings): from 6 s (64 k-points) to 10 s (72 k-points) on 16 vCPUs (Intel Xeon), summing to 32 s.", "r²SCAN+U+rVV10 single point with band energies (24 atoms, 288 k-points, bands at 52 k-points, spin-polarised): 3 s on one H100 GPU.", "r²SCAN+U+rVV10 single point with band energies (24 atoms, 288 k-points, bands at 8 k-points, spin-polarised): 21 s on 4 vCPUs (AMD EPYC 9R45).", "Together these used 24 vCPU-minutes and 7 s of an H100."]}}